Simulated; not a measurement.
{"formula": "Nb2Fe3Al", "space_group": "P6_3/mmc", "property": "orbital make-up of the electronic states", "method": {"name": "r²SCAN, with Löwdin's projections of the states", "program": "our DFT code", "known_error": "In our tests on 61 crystals, our DFT code and VASP agreed within 0.05 eV on a centre and 1 point on a share nine times in ten, but another choice of orbitals often changes a share by 10 to 60% of itself, and typically moves a centre by 0.1 eV, or by 0.3 for an early metal's d and 0.7 for a metal's p."}, "notes": ["Our DFT code projects the states on free atoms' orbitals, made orthogonal by Löwdin's method, and our own script averages over energy, so counts and shares are approximate.", "A shell's centre is the mean energy of the middle 80% of its filled states, over all its element's atoms, and its marks are the means around their 10% and 90% points. Its count includes its share of the bonds, so a formally empty shell has one too.", "Energies are from the Fermi level, and states are counted down to −12 eV, or −17 for Nb 4d and Al 3p. A shell may have gaps between its marks, so its centre is a mean and needn't be a level. Weight in a distant band can pull a mark far out, and the centre too.", "Densities of states are of both spins, and are converged to about 5%, except beside narrow peaks and in dips. Those at the Fermi level are averaged over about 0.1 eV, so beside a steep edge they take in its tail.", "The rest of the states lies in shells that aren't named, such as most elements' outer s, or in no orbital, as between the atoms. Most metals' empty p shells aren't projected on, so their neighbours' counts and shares take in part of that weight.", "The remaining notes are on the crystal's structure and ground state.", "r²SCAN can give a metal moments that are too large, or that the real one lacks, and can choose the wrong order."], "values": {"filled_shells": {"Nb 4d": {"electrons_per_atom": 4.3, "centre_eV": -2.25, "lower_mark_eV": -4.7, "upper_mark_eV": -0.5}, "Fe 3d": {"electrons_per_atom": 6.7, "centre_eV": -2.62, "lower_mark_eV": -4.4, "upper_mark_eV": -1.0}, "Al 3p": {"electrons_per_atom": 2.5, "centre_eV": -3.2, "lower_mark_eV": -5.7, "upper_mark_eV": -0.8}}, "states_at_the_fermi_level_per_eV_per_atom": 0.86, "mean_states_per_eV_per_atom_in_ranges_from_the_fermi_level": {"−1.5 to 0 eV": 1.0, "−0.3 to 0 eV": 0.74, "0 to 0.3 eV": 0.96, "0 to 1.5 eV": 0.89}, "shares_at_the_fermi_level_percent": {"Nb 4d": 47, "Fe 3d": 40, "Al 3p": 5, "the rest": 9}, "states_at_the_fermi_level_per_eV_per_atom_of_its_element": {"Nb 4d": 1.2, "Fe 3d": 0.69, "Al 3p": 0.25}}, "structure": {"cell": {"a": 4.872, "c": 8.106}, "sites": [["Nb", "4f", "1/3", "2/3", 0.0627], ["Fe", "6h", 0.8284, 0.6568, 0.25], ["Al", "2a", 0, 0, 0]], "relaxed_in": "r²SCAN", "starting_structure": "a calculated one, made by putting other elements into a structure from the Materials Project or the Crystallography Open Database and relaxing it with the learned potential PET-OMat"}, "ground_state": {"method": "r²SCAN", "program": "our DFT code", "energy_above_hull_meV_per_atom": 0, "magnetic_order": "antiferromagnetic"}, "notes_on_the_results": {"notes": ["Within 1.5 eV of the Fermi level the density of states, per eV and atom and averaged over about 0.1 eV, is highest (2.20) at −1.45 eV. It stays above half of that from −2.43 to −1.07 eV, which reaches beyond those 1.5 eV. Within 1.5 eV of the Fermi level it is lowest (0.51) at −0.80 eV."]}, "run_times": {"this_property": ["Our DFT code, r²SCAN single point with density of states (12 atoms, 405 k-points, 2,048-point k-mesh for the density of states, spin-polarised): 80 s on 16 vCPUs (AMD EPYC)."]}}